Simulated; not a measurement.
{"formula": "Li4Cr3Ti5O16", "space_group": "Cm", "property": "electric field gradients and quadrupole couplings", "method": {"name": "r²SCAN+U (U = 1 eV on Cr and 1.4 eV on Ti)", "program": "dft", "known_error": "In our tests on 74 crystals, none a known magnet or with a U, 83 quadrupole couplings lay typically 10% from the measured ones, but small ones can be far off, and in four salts with nearly degenerate d orbitals Fe's Mössbauer splittings were mostly 1.6 to 3 times too large."}, "notes": ["The gradients are for atoms at rest. Vzz is the tensor's principal value of largest size. A coupling is the size of eQVzz/h, for the isotope's tabulated quadrupole moment Q (Stone, IAEA, INDC(NDS)-0833, 2021). A site's number counts its element's sites in the structure's order.", "The remaining notes are on the crystal's structure and ground state.", "In our tests on oxides, the gap in r²SCAN with a U missed measured ones by 0.5 eV on average, and was about as often too wide as too narrow.", "r²SCAN+U can choose the wrong magnetic order, or give one to a crystal that really has none."], "caution": "Some of these results are doubtful; see the notes after them.", "values": {"sites": {"Li1": {"Vzz_1e21_V_per_m2": -0.071, "asymmetry": 0.54, "isotope": "7Li", "quadrupole_coupling_size_MHz": 0.068, "highest_NQR_line_MHz": 0.036}, "Li2": {"Vzz_1e21_V_per_m2": -0.072, "asymmetry": 0.22, "isotope": "7Li", "quadrupole_coupling_size_MHz": 0.069, "highest_NQR_line_MHz": 0.035}, "Li3": {"Vzz_1e21_V_per_m2": 0.05, "asymmetry": 0.76, "isotope": "7Li", "quadrupole_coupling_size_MHz": 0.048, "highest_NQR_line_MHz": 0.026}, "Li4": {"Vzz_1e21_V_per_m2": 0.032, "asymmetry": 0.2, "isotope": "7Li", "quadrupole_coupling_size_MHz": 0.031, "highest_NQR_line_MHz": 0.016}, "Cr1": {"Vzz_1e21_V_per_m2": -3.46, "asymmetry": 0.21, "isotope": "53Cr", "quadrupole_coupling_size_MHz": 12.5, "highest_NQR_line_MHz": 6.32}, "Cr2": {"Vzz_1e21_V_per_m2": -2.3, "asymmetry": 0.5, "isotope": "53Cr", "quadrupole_coupling_size_MHz": 8.33, "highest_NQR_line_MHz": 4.33}, "Ti1": {"Vzz_1e21_V_per_m2": -1.25, "asymmetry": 0.73, "Vzz_axis": "towards a neighbouring O", "isotope": "49Ti", "quadrupole_coupling_size_MHz": 7.44, "highest_NQR_line_MHz": 1.5}, "Ti2": {"Vzz_1e21_V_per_m2": -1.81, "asymmetry": 0.04, "Vzz_axis": "towards a neighbouring O", "isotope": "49Ti", "quadrupole_coupling_size_MHz": 10.8, "highest_NQR_line_MHz": 2.31}, "Ti3": {"Vzz_1e21_V_per_m2": -4.44, "asymmetry": 0.23, "Vzz_axis": "at 13° to its shortest bond (to O)", "isotope": "49Ti", "quadrupole_coupling_size_MHz": 26.5, "highest_NQR_line_MHz": 5.65}, "Ti4": {"Vzz_1e21_V_per_m2": -4.42, "asymmetry": 0.72, "Vzz_axis": "towards a neighbouring O", "isotope": "49Ti", "quadrupole_coupling_size_MHz": 26.4, "highest_NQR_line_MHz": 5.35}, "O1": {"Vzz_1e21_V_per_m2": 2.72, "asymmetry": 0.41, "isotope": "17O", "quadrupole_coupling_size_MHz": 1.68, "highest_NQR_line_MHz": 0.489}, "O2": {"Vzz_1e21_V_per_m2": -3.89, "asymmetry": 0.22, "isotope": "17O", "quadrupole_coupling_size_MHz": 2.41, "highest_NQR_line_MHz": 0.715}, "O3": {"Vzz_1e21_V_per_m2": 2.92, "asymmetry": 0.61, "isotope": "17O", "quadrupole_coupling_size_MHz": 1.8, "highest_NQR_line_MHz": 0.509}, "O4": {"Vzz_1e21_V_per_m2": -0.72, "asymmetry": 0.26, "isotope": "17O", "quadrupole_coupling_size_MHz": 0.447, "highest_NQR_line_MHz": 0.132}, "O5": {"Vzz_1e21_V_per_m2": -2.73, "asymmetry": 0.17, "isotope": "17O", "quadrupole_coupling_size_MHz": 1.69, "highest_NQR_line_MHz": 0.505}, "O6": {"Vzz_1e21_V_per_m2": -2.84, "asymmetry": 0.2, "isotope": "17O", "quadrupole_coupling_size_MHz": 1.76, "highest_NQR_line_MHz": 0.524}, "O7": {"Vzz_1e21_V_per_m2": 1.87, "asymmetry": 0.81, "isotope": "17O", "quadrupole_coupling_size_MHz": 1.16, "highest_NQR_line_MHz": 0.317}, "O8": {"Vzz_1e21_V_per_m2": -2.62, "asymmetry": 0.95, "isotope": "17O", "quadrupole_coupling_size_MHz": 1.62, "highest_NQR_line_MHz": 0.433}, "O9": {"Vzz_1e21_V_per_m2": 2.8, "asymmetry": 0.94, "isotope": "17O", "quadrupole_coupling_size_MHz": 1.74, "highest_NQR_line_MHz": 0.464}, "O10": {"Vzz_1e21_V_per_m2": 2.42, "asymmetry": 0.62, "isotope": "17O", "quadrupole_coupling_size_MHz": 1.5, "highest_NQR_line_MHz": 0.422}, "O11": {"Vzz_1e21_V_per_m2": 2.73, "asymmetry": 0.47, "isotope": "17O", "quadrupole_coupling_size_MHz": 1.69, "highest_NQR_line_MHz": 0.488}, "O12": {"Vzz_1e21_V_per_m2": -2.96, "asymmetry": 0.84, "isotope": "17O", "quadrupole_coupling_size_MHz": 1.83, "highest_NQR_line_MHz": 0.498}}}, "structure": {"cell": {"a": 10.144, "b": 5.839, "c": 9.449, "beta": 90.35}, "sites": [["Li", "2a", 0, 0, 0], ["Li", "2a", -0.0011, 0, 0.4991], ["Li", "2a", 0.3331, 0, 0.4006], ["Li", "2a", 0.666, 0, 0.9052], ["Cr", "2a", 0.1671, 0, 0.7181], ["Cr", "4b", 0.0833, 0.2569, 0.2187], ["Ti", "2a", 0.3284, 0, 0.0007], ["Ti", "2a", 0.6624, 0, 0.498], ["Ti", "2a", 0.8267, 0, 0.2257], ["Ti", "4b", 0.4124, 0.2374, 0.7225], ["O", "2a", -0.0009, 0, 0.8136], ["O", "2a", 0.1648, 0, 0.1014], ["O", "2a", 0.3281, 0, 0.6055], ["O", "2a", 0.4793, 0, 0.855], ["O", "2a", 0.5201, 0, 0.3471], ["O", "2a", 0.6696, 0, 0.1098], ["O", "2a", 0.8293, 0, 0.6003], ["O", "2a", 0.9977, 0, 0.3137], ["O", "4b", 0.0798, 0.2521, 0.6015], ["O", "4b", 0.2404, 0.2802, 0.3459], ["O", "4b", 0.2588, 0.2197, 0.846], ["O", "4b", 0.4128, 0.2508, 0.1031]], "relaxed_in": "r²SCAN+U (U = 1 eV on Cr and 1.4 eV on Ti)", "starting_structure": "a calculated one from the Materials Project"}, "ground_state": {"method": "r²SCAN+U", "program": "dft", "energy_above_hull_meV_per_atom": 14, "magnetic_order": "ferrimagnetic"}, "notes_on_the_results": {"notes": ["The gradients are those of the magnetic state, whose order, uneven filling of the orbitals or slight distortion can give a site a gradient or an asymmetry that the structure's symmetry forbids. Where it makes a site's atoms differ, the largest is given. Vzz runs from −4.42 to −4.27 at Ti4, from −3.46 to −3.13 at Cr1, from +2.65 to +2.92 at O3 and from −0.72 to −0.59 at O4. An NQR line leaves out the hyperfine field of that order, which would split it.", "Where the asymmetry is near 1, Vzz's sign and axis say little."]}, "run_times": {"this_property": ["r²SCAN+U single point with electric field gradients (56 atoms, 64 k-points, spin-polarised): 7.5 min on 16 vCPUs (Intel Xeon)."]}}